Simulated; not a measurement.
{"formula": "AlVTe2O8", "space_group": "P2_1/c", "property": "relaxed structure and ground state", "method": {"name": "PBE0", "program": "dft", "in_general": "The crystal is relaxed with density functional theory in a plane-wave PAW code, using PBE0, a hybrid functional with a quarter of exact exchange, with spin. DFT starts from a learned potential's guess (PET-MAD or PET-OMat) where that lies near the starting structure, and from the starting structure too where the guess goes far. A few collinear magnetic orders are tried wherever a moment survives, and the relaxation keeps the starting symmetry unless such an order lowers it. All this is at 0 K, for perfectly ordered crystals, without zero-point energy, spin–orbit coupling, a Hubbard U or long-range dispersion forces. Here r²SCAN relaxes each crystal first and searches its magnetic orders. PBE0 then relaxes it again on a coarser k-mesh, and its energy is corrected to the usual mesh by the change that r²SCAN shows between the two. In HSE06, where we tested it, that leaves an error of about 2 meV per atom in an insulator, and up to 20 in a metal. Where both functionals give a crystal no moments and a gap of over 0.15 eV, and r²SCAN shows that the coarser mesh displaces its structure, that is corrected in the same way."}, "values": {"volume_Å3_per_atom": 13.53, "density_g_per_cm3": 4.71, "band_gap_eV": 5.05, "least_direct_gap_eV": 5.06, "magnetic_order": "none"}, "structure": {"cell": {"a": 8.222, "b": 4.836, "c": 17.659, "beta": 112.31}, "sites": [["Al", "4e", 0.0093, 0.2432, 0.1745], ["V", "4e", 0.2616, 0.2208, 0.4259], ["Te", "4e", 0.2011, 0.657, 0.0704], ["Te", "4e", 0.3142, 0.7379, 0.7767], ["O", "4e", 0.0352, 0.0861, 0.5808], ["O", "4e", 0.096, 0.0521, 0.8995], ["O", "4e", 0.0975, 0.5641, 0.25], ["O", "4e", 0.2091, 0.5723, 0.8601], ["O", "4e", 0.2202, 0.0702, 0.2131], ["O", "4e", 0.3187, 0.1092, 0.5307], ["O", "4e", 0.3594, 0.6044, 0.1797], ["O", "4e", 0.4261, 0.1377, 0.9154]], "relaxed_in": "PBE0", "starting_structure": "a measured one from the Crystallography Open Database", "before_relaxation": {"space_group": "P2_1/c", "cell": {"a": 7.935, "b": 4.841, "c": 17.697, "beta": 112.86}, "sites": [["Al", "4e", 0.0121, 0.2488, 0.1756], ["V", "4e", 0.2713, 0.2241, 0.4285], ["Te", "4e", 0.2065, 0.6642, 0.0697], ["Te", "4e", 0.3295, 0.7344, 0.7791], ["O", "4e", 0.0339, 0.0806, 0.5798], ["O", "4e", 0.0967, 0.0465, 0.9007], ["O", "4e", 0.0995, 0.5707, 0.2507], ["O", "4e", 0.2224, 0.5689, 0.8616], ["O", "4e", 0.2324, 0.0759, 0.2144], ["O", "4e", 0.3317, 0.1088, 0.534], ["O", "4e", 0.3723, 0.6117, 0.1797], ["O", "4e", 0.4444, 0.1263, 0.9202]]}}, "measured": ["Measured at 298 K: a = 7.935 Å, b = 4.841 Å, c = 17.697 Å and β = 112.86° (Bae et al., Inorganic Chemistry, 2016; COD 4344686). The relaxed volume is 3.7% larger. In the measured cell, the relaxed fractional coordinates put every atom within 0.15 Å of its measured place."], "notes_on_the_results": {"notes": ["Relaxed AlVTe₂O₈: space group P2_1/c, 48 atoms in the primitive cell, 13.53 Å³ per atom, 4.71 g/cm³", "Neighbours: Al has 6 O at 1.81 to 2.05 Å [AlO₆ octahedron, uneven bonds, angles 80 to 98°]. V has 4 O at 1.59 to 1.81 Å [VO₄ tetrahedron, uneven bonds]. Te1 has 3 O (1 at 1.86, 1 at 1.89 and 1 at 1.90 Å) [TeO₃ trigonal pyramid]. Te2 has 4 O at 1.85 to 2.13 Å. O1 and O5 have 1 Te at 1.85 to 1.86 Å and 1 Al at 1.81 to 1.93 Å (Te–O–Al 133 to 136°). O2 has 1 V at 1.67 Å and 1 Al at 1.91 Å (V–O–Al 142°). O3 has 1 Te at 1.92 Å and 2 Al at 1.99 and 2.05 Å. O4 has 1 V at 1.78 Å, 1 Al at 1.89 Å (V–O–Al 124°) and 1 Te at 2.13 Å. O6 has 1 V at 1.81 Å and 1 Te at 1.90 Å (V–O–Te 128°). O7 has 2 Te at 1.89 and 2.03 Å (122° apart). O8 has 1 V at 1.59 Å. The shortest Al–V distance is 3.23 Å and Al–Al 3.64 Å.", "The strongest bonds, judged by their lengths, form layers, and the shortest contact between those is Te–O at 2.99 Å.", "Formation energy: −1.851 eV per atom, from fcc Al (space group Fm-3m), bcc V (space group Im-3m), trigonal Te (space group P3_121) and O₂ molecules.", "Magnetism: no moments.", "r²SCAN had relaxed the crystal to 13.10 Å³ per atom.", "Band gap (PBE0): 5.05 eV, indirect, from the zone-boundary point k = (0.5, 0, −0.5) to the zone-boundary point k = (0.5, 0, 0). At their nearest, the two edges' k-points lie 0.19 Å⁻¹ apart. The least direct gap is 5.06 eV, at the zone-boundary point k = (0.5, 0, −0.5). On this structure r²SCAN's gap is 3.26 eV, from a point near k = (0.35, 0, −0.47) to the zone-boundary point k = (0.5, 0, 0), and its least direct gap is 3.28 eV. Here k is in the reciprocal axes of the conventional cell."]}, "run_times": {"this_calculation": ["The learned potential PET-OMat, first guess at the structure, which DFT may not use (48 atoms): 19 s on 4 vCPUs (AMD EPYC).", "r²SCAN single point, 2 runs (48 atoms): 31 s (70 k-points) and 32 s (16 k-points, spin-polarised) on 16 vCPUs.", "r²SCAN single point (48 atoms, 6 k-points): 12 s on 4 vCPUs (AMD EPYC).", "r²SCAN relaxation, 2 runs (48 atoms): 31 s (16 k-points, 10 steps) and 42 s (70 k-points, 2 steps) on 16 vCPUs (AMD EPYC).", "PBE0 relaxation (48 atoms, 6 k-points, 9 steps): 5.4 min on 16 vCPUs (Intel Xeon).", "r²SCAN single point with band energies, 3 runs (48 atoms, 16 k-points): from 15 s (bands at 29 k-points) to 25 s (bands at 42 k-points) on 16 vCPUs (AMD EPYC), summing to 57 s.", "PBE0 single point with band energies (48 atoms, 8 k-points, bands at 4 k-points): 89 s on 16 vCPUs (AMD EPYC).", "Together these used 2.7 vCPU-hours."]}}